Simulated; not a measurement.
{"formula": "YAu4Bi", "space_group": "P6/mmm", "property": "plasma frequency and Fermi velocity", "method": {"name": "r²SCAN", "program": "The DFT code and BoltzTraP2 26.3.1", "known_error": "In our tests on 28 metals, its plasma frequencies missed the measured ones by 13% in the median and were mostly too high, most of all in the magnets Fe and FeSn, at 1.7 and 2.6 times the measured."}, "notes": ["BoltzTraP2 interpolated the bands from 825 irreducible k-points. The sums over the Fermi surface are at 300 K, without spin–orbit coupling. The plasma frequency is Drude's, unscreened. All electrons are taken to have one mean free path λ, which isn't calculated. Correlations that make electrons heavier are left out."], "values": {"plasma_frequency_eV": 6.16, "rms_fermi_velocity_1e5_m_per_s": 8.76, "resistivity_times_mean_free_path_1e-16_ohm_m2": 12.0, "lowest_plasma_frequency_eV": 5.32, "highest_plasma_frequency_eV": 6.54, "resistivity_times_mean_free_path_along_best_axis_1e-16_ohm_m2": 11.0, "resistivity_times_mean_free_path_along_worst_axis_1e-16_ohm_m2": 15.0}, "structure": {"cell": {"a": 4.819, "c": 6.412}, "sites": [["Y", "1a", 0, 0, 0], ["Au", "4h", "1/3", "2/3", 0.2329], ["Bi", "1b", 0, 0, 0.5]], "relaxed_in": "r²SCAN", "starting_structure": "a calculated one from the Alexandria database"}, "ground_state": {"method": "r²SCAN", "program": "dft", "energy_above_hull_meV_per_atom": 72, "magnetic_order": "none"}, "notes_on_the_results": {"notes": ["The plasma frequency is 6.54 eV in the ab plane and 5.32 along c, with a root mean square of 6.16. On their own k-mesh, these sums have 0.41 states per eV and atom at the Fermi level.", "The resistivity times λ is 11.0 × 10⁻¹⁶ Ω m² in the ab plane and 15.0 along c, with a harmonic mean of 12.0."]}, "run_times": {"this_property": ["r²SCAN single point with band energies, 2 runs (6 atoms, 384 k-points): 13 s (bands at 70 k-points) and 13 s (bands at 144 k-points) on 4 vCPUs (AMD EPYC).", "r²SCAN single point with band energies, 5 runs (6 atoms, 384 k-points): from 8 s (bands at 320 k-points) to 12 s (bands at 825 k-points) on 16 vCPUs (AMD EPYC), summing to 45 s.", "BoltzTraP2, band interpolation and Boltzmann transport, 4 runs (6 atoms, 5 bands): from 9 s (70 irreducible k-points) to 13 s (825 irreducible k-points) on 4 vCPUs (AMD EPYC), summing to 46 s.", "Together these used 17 vCPU-minutes."]}}